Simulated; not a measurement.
{"material": "amorphous Ta₂O₅", "defect": "Si in place of Ta", "method": "These results are calculated by density functional theory, in the hybrid HSE06 unless a key names another functional. The film is modelled by 6 periodic cells, with no surface, which were chosen from 8 for a low energy and a wide gap. First the learned potential PET-MAD-S 1.6 quenched them from the melt at about 70 K/ps, with springs to keep hot anions from pairing. r²SCAN then aged each by keeping whichever of over 100 local disturbances lowered it, and r²SCAN+rVV10 relaxed it to zero stress. Plain r²SCAN then relaxed its atoms once more. Each site is a random Ta atom of a cell. The film only relaxes about the defect, and isn't melted or annealed with it, so an impurity that was there during growth may be bonded otherwise. Our plane-wave PAW DFT code relaxed each charge at fixed volume and spin, first in r²SCAN (500 eV) from distorted starts and from the neighbouring charges' structures, and then in HSE06 (450 eV) from the best of those, at Γ. Spin–orbit coupling and zero-point motion are left out. Charged cells have Kumagai and Oba's correction, and vertical levels that of Gake et al., both in our own code, with the film's dielectric constants from perturbation theory in r²SCAN, at Γ in one to three of its cells.", "known_error": "In our tests, mostly on vacancies, H and main-group guests in oxides and nitrides, a site's thermodynamic level in HSE06 moved by 0.05 eV in VASP at the same structures (root mean square), by 0.2 in a cell four times as large, and by 0.2 with 60% more starts, which moved a mean of six sites by 0.1. Most hardly moved, and a few by 1 eV or more. Those starts moved HSE06's vertical levels by 0.4 eV, and formation energies in both HSE06 and r²SCAN by 0.2, apart from two sites in Si₃N₄. Where we compared them, HSE06's gaps of such cells lay from about 1.5 eV under measured ones (SiO₂ and AlN) to about 1 over (Nb₂O₅), so whether a level near an edge is in a real film's gap isn't settled.", "check_against_measurements": "In HSE06, eleven vertical levels in amorphous oxides were 0.9 eV from measured absorption, photoemission and detrapping energies (root mean square), which misses our bar of 0.6, though an absorption also has the attraction that these leave out. The error in a change was 1.2 eV, against 2.1 for predicting none. HSE06's thermodynamic levels in two silicate glasses failed against redox potentials in melts: under 80% of pairs were in order, and changes were worse than predicting none. A melt compensates each charge and these cells don't, and the errors follow the defect's charge, by about 1 eV for each unit.", "definitions": "A level is the Fermi level at which two relaxed charges are equal in energy, whatever barrier lies between them. A vertical level keeps the atoms of its first charge, and has no attraction between electron and hole. Each method's edges are its own highest filled and lowest empty levels of the same cell with nothing added. They can be tail states, and they and the film's own traps can lie on the miscoordinated atoms that a fast quench leaves. U is the level at which a charge gains an electron less that at which it loses one. It is given only at sites where every carrier is on or beside the defect, and the spin on the Si changes in both steps with no bond between anions made or broken, so its mean needn't be the difference of the mean levels. A carrier counts as spread if under about half of it lies in a sphere of 15 atoms' volume. So small a cell can't hold a shallow, hydrogen-like state. A state with no unpaired electron is spin-restricted. Each method has its own state of each charge, which is the lowest that it found, except that one with a spread carrier has to be 0.7 eV lower to count, and one with a carrier trapped elsewhere 0.5 eV. Charges that weren't tried can be lower, as the film itself can trap further carriers. A bond is any contact within 0.45 Å of the covalent radii's sum that no third atom bridges at over 80°. Formation energies have the Fermi level at the method's own valence edge, and exchange atoms with Si and bcc Ta. They leave out what the glass itself gained, where undoing the defect shows a gain. If the Si held all the change, its formal valence would be the charge plus 5. An atom's spin or share is that in its Voronoi cell.", "charges_tried": ["0", "−1", "−2", "−3"], "site": "3 of 6", "place_angstrom": [1.54, -0.26, 9.19], "bonds_of_the_Ta_that_was_there_in_r2scan": "O at 1.85, O at 1.87, O at 1.89, O at 1.93, O at 2.08 Å", "the_host_cells_atoms_by_number_of_bonds_in_r2scan": {"O": {"2": 53, "3": 22}, "Ta": {"5": 11, "6": 16, "7": 3}}, "structure_before_relaxing_made_from_the_r2scan_host": {"lattice_angstrom": [[11.624, -0.407, 0.183], [-0.397, 11.579, -0.076], [0.184, -0.077, 10.814]], "positions_angstrom": {"O1": [2.91, 5.74, 5.23], "O2": [9.47, 3.87, 9.41], "O3": [9.46, 6.57, 5.04], "O4": [4.05, 11.35, 11.11], "O5": [1.87, 8.79, 4.01], "O6": [4.8, 4.68, 3.79], "O7": [8.58, 9.22, 6.25], "O8": [9.9, 10.97, 2.96], "O9": [0.18, 5.49, 5.6], "O10": [2.19, 9.93, 1.69], "O11": [-0.23, 8.32, 6.18], "O12": [9.39, 3.57, 1.46], "O13": [-0.16, 4.14, 3.32], "O14": [2.23, 11.22, 5.72], "O15": [3.24, 1.93, 1.43], "O16": [4.48, 6.99, 6.96], "O17": [4.44, 8.81, 9.88], "O18": [5.48, 8.97, 5.09], "O19": [1.56, 3.87, 1.14], "O20": [4.92, 6.21, 9.63], "O21": [5.24, 0.93, 8.6], "O22": [9.74, 9.31, 0.92], "O23": [8.48, 1.84, 3.33], "O24": [10.16, 2.31, 7.24], "O25": [7.59, 8.34, 3.46], "O26": [4.18, 1.59, 3.75], "O27": [10.09, -0.37, 7.92], "O28": [4.41, 3.44, 9.27], "O29": [1.49, 6.33, 2.96], "O30": [11.2, 1.51, 1.53], "O31": [-0.09, 6.08, 8.19], "O32": [5.13, 4.33, 6.66], "O33": [-0.27, 8.4, 2.58], "O34": [5.94, 2.55, 2.35], "O35": [7.23, 10.84, 2.43], "O36": [6.73, 3.68, 8.77], "O37": [1.76, 13.21, -1.05], "O38": [2.32, 7.27, 9.05], "O39": [6.88, 7.98, 7.79], "O40": [6.9, 8.16, 10.64], "O41": [7.65, 4.67, 3.51], "O42": [7.25, 4.02, 0.59], "O43": [9.58, 0.05, 10.85], "O44": [4.47, 10.83, 3.06], "O45": [11.07, 4.9, 0.4], "O46": [9.02, 6.4, 2.07], "O47": [0.69, 7.58, 11.17], "O48": [9.08, 4.74, 6.98], "O49": [2.39, 8.75, 6.8], "O50": [6.99, 10.84, 4.9], "O51": [8.37, 1.56, 9.04], "O52": [4.29, 4.05, 0.85], "O53": [3.9, 2.04, 6.41], "O54": [9.53, 7.35, 7.84], "O55": [-0.35, 10.74, 5.89], "O56": [5.95, 5.96, 11.87], "O57": [0.88, 0.93, 7.91], "O58": [3.18, -1.08, 8.9], "O59": [7.08, 11.04, 7.51], "O60": [3.07, 7.34, 1.13], "O61": [5.25, 8.53, 2.11], "O62": [0.72, -0.31, 0.19], "O63": [7.61, 5.75, 9.79], "O64": [0.04, 9.92, 8.49], "O65": [0.96, 2.04, 5.49], "O66": [4.92, 9.73, 7.63], "O67": [6.52, 6.42, 5.03], "O68": [2.02, 0.41, 3.39], "O69": [6.92, -0.78, 10.13], "O70": [1.96, 4.55, 9.61], "O71": [7.03, 2.34, 6.74], "O72": [9.84, 0.5, 5.37], "O73": [8.9, 9.35, 9.11], "O74": [9.72, 6.78, 10.38], "O75": [2.49, 3.43, 3.85], "Ta76": [10.29, 7.63, 1.27], "Ta77": [10.3, 11.22, 1.13], "Ta78": [0.98, 6.12, 9.67], "Ta79": [8.75, 0.09, 3.91], "Ta80": [5.81, 4.73, 10.26], "Ta81": [4.82, 5.68, 5.52], "Ta82": [10.14, 9.24, 7.38], "Ta83": [10.43, 6.03, 6.7], "Ta84": [1.26, 9.54, 5.57], "Ta85": [11.37, 3.35, 1.74], "Ta86": [1.44, 5.05, 4.26], "Ta87": [9.15, 4.9, 10.83], "Ta88": [5.32, 2.56, 7.62], "Ta89": [5.12, -0.74, 9.55], "Ta90": [1.64, 8.18, 2.1], "Ta91": [2.95, 3.08, 10.59], "Ta92": [7.98, 7.63, 9.27], "Ta93": [4.91, 7.6, 0.51], "Ta94": [6.03, 9.7, 3.36], "Ta95": [8.53, -0.27, 9.2], "Ta96": [7.65, 3.27, 2.39], "Ta97": [6.67, 9.5, 6.53], "Ta98": [4.18, 3.25, 2.73], "Ta99": [2.67, 1.37, 5.02], "Ta100": [3.47, 0.06, 2.2], "Ta101": [11.16, 0.83, 6.7], "Ta102": [8.04, 6.6, 3.88], "Ta103": [8.47, 3.08, 7.84], "Ta104": [3.69, 8.22, 8.07], "Si105": [1.54, -0.26, 9.19]}}, "gap_in_hse06_ev": 4.79, "gap_in_r2scan_ev": 3.71, "levels": [{"charges": "0/−1", "above_valence_edge_in_hse06_ev": 1.43, "below_conduction_edge_in_hse06_ev": 3.37, "above_valence_edge_in_r2scan_ev": 0.69, "notes_on_hse06": ["Here the spin changes on the atoms beside the Si, and hardly on the Si itself."]}, {"charges": "−1/−2", "above_valence_edge_in_hse06_ev": 4.8, "below_conduction_edge_in_hse06_ev": -0.01, "above_valence_edge_in_r2scan_ev": 3.8, "notes_on_hse06": ["Here it lies above the conduction edge, so charge −2 is at best metastable.", "Here a carrier lies mainly on the film's atoms beyond the defect's first neighbours at charge −2, in a trap that the film has anyway or that the defect made."]}, {"charges": "−2/−3", "above_valence_edge_in_hse06_ev": 4.61, "below_conduction_edge_in_hse06_ev": 0.18, "above_valence_edge_in_r2scan_ev": 3.91, "notes_on_hse06": ["Here a carrier lies mainly on the film's atoms beyond the defect's first neighbours at charge −2 and −3, in a trap that the film has anyway or that the defect made."]}, {"charges": "−1/−3", "above_valence_edge_in_hse06_ev": 4.71, "below_conduction_edge_in_hse06_ev": 0.09, "above_valence_edge_in_r2scan_ev": 3.86, "notes_on_hse06": ["Here a carrier lies mainly on the film's atoms beyond the defect's first neighbours at charge −3, in a trap that the film has anyway or that the defect made."]}], "vertical_levels": [{"from_charge": "0", "to_charge": "−1", "above_valence_edge_in_hse06_ev": 3.34, "below_conduction_edge_in_hse06_ev": 1.45}], "states_in_hse06": [{"charge": "0", "unpaired_electrons": 1, "carriers": "on or beside the defect", "lowest_of_the_charges_tried_at_fermi_levels": "below 1.43 eV", "formation_energy_in_r2scan_ev": 3.08, "bonds_of_the_added_Si": "O at 1.61, O at 1.61, O at 1.63, O at 1.65 Å", "atoms_with_most_spin": [{"atom": "O64", "spin": 0.74, "from_the_added_atom_angstrom": 2.5, "bonds": "Ta at 2.11, Ta at 2.14 Å"}, {"atom": "O55", "spin": 0.29, "from_the_added_atom_angstrom": 3.7, "bonds": "Ta at 2.06, Ta at 2.08, Ta at 2.16 Å"}], "other_minima": [{"uncorrected_energy_over_this_in_hse06_ev": 0.05, "unpaired_electrons": 1}, {"uncorrected_energy_over_this_in_hse06_ev": 0.71, "unpaired_electrons": 1, "carriers": "some trapped elsewhere in the film"}], "unpaired_electrons_tried_in_either_method": [1], "starts": {"HSE06": 4, "r²SCAN": 12}, "largest_force_ev_per_angstrom": 0.035, "relaxed_positions_of_atoms_that_moved_over_0.15_angstrom": {"O1": [2.91, 5.3, 5.59], "O5": [1.91, 8.73, 4.45], "O6": [4.64, 4.73, 3.65], "O8": [10.05, 11.18, 2.81], "O10": [2.23, 9.93, 2.0], "O16": [4.63, 6.93, 6.75], "O17": [4.28, 8.81, 9.96], "O18": [5.49, 9.13, 5.07], "O19": [1.66, 4.01, 1.2], "O20": [4.94, 6.35, 9.51], "O22": [10.11, 9.31, 0.99], "O28": [4.36, 3.61, 9.18], "O29": [1.85, 6.25, 3.3], "O30": [11.32, 1.61, 1.27], "O32": [5.41, 4.26, 6.51], "O33": [0.05, 8.0, 2.39], "O35": [7.38, 10.92, 2.43], "O38": [2.49, 6.89, 8.91], "O44": [4.63, 10.89, 3.01], "O47": [0.53, 7.68, 10.54], "O49": [2.56, 8.64, 7.15], "O50": [7.16, 10.85, 4.87], "O55": [-0.36, 10.73, 6.05], "O57": [0.82, 0.9, 8.13], "O58": [3.03, -0.64, 8.93], "O60": [3.06, 7.42, 1.31], "O62": [0.73, -0.21, -0.25], "O64": [0.31, 9.87, 7.95], "O65": [1.01, 2.01, 5.69], "O67": [6.44, 6.43, 4.76], "O69": [6.79, -0.73, 10.05], "O70": [1.77, 4.37, 9.6], "O72": [10.03, 0.49, 5.37], "O74": [9.56, 6.83, 10.37], "O75": [2.48, 3.24, 3.91], "Ta76": [10.49, 7.55, 1.06], "Ta77": [10.44, 11.29, 0.96], "Ta78": [0.94, 6.09, 9.51], "Ta79": [8.93, 0.15, 3.9], "Ta81": [4.85, 5.55, 5.43], "Ta82": [9.99, 9.18, 7.37], "Ta84": [1.33, 9.52, 6.1], "Ta86": [1.5, 4.88, 4.42], "Ta89": [4.9, -0.73, 9.51], "Ta90": [1.88, 8.18, 2.63], "Ta94": [6.18, 9.8, 3.35], "Ta101": [11.19, 0.78, 6.87], "Ta104": [3.98, 7.88, 8.19], "Si105": [1.74, 0.25, 9.27]}}, {"charge": "−1", "unpaired_electrons": 0, "lowest_of_the_charges_tried_at_fermi_levels": "above 1.43 eV and below 4.71 eV", "formation_energy_in_r2scan_ev": 3.77, "correction_included_in_hse06_ev": 0.23, "bonds_of_the_added_Si": "O at 1.60, O at 1.60, O at 1.63, O at 1.64 Å", "unpaired_electrons_tried_in_either_method": [0], "starts": {"HSE06": 1, "r²SCAN": 9}, "largest_force_ev_per_angstrom": 0.047, "relaxed_positions_of_atoms_that_moved_over_0.15_angstrom": {"O1": [2.9, 5.27, 5.6], "O3": [9.32, 6.46, 4.97], "O5": [1.87, 8.76, 4.49], "O6": [4.62, 4.71, 3.65], "O8": [10.06, 11.18, 2.83], "O9": [0.08, 5.37, 5.59], "O10": [2.18, 9.93, 2.02], "O11": [-0.38, 8.21, 6.01], "O14": [2.17, 11.21, 5.88], "O16": [4.62, 6.9, 6.75], "O17": [4.28, 8.8, 9.98], "O19": [1.66, 4.01, 1.2], "O20": [4.95, 6.33, 9.53], "O22": [10.12, 9.31, 1.01], "O24": [10.17, 2.19, 7.38], "O28": [4.37, 3.6, 9.17], "O29": [1.82, 6.25, 3.34], "O30": [11.32, 1.61, 1.27], "O32": [5.43, 4.24, 6.5], "O33": [0.01, 8.0, 2.45], "O38": [2.5, 6.95, 8.92], "O47": [0.57, 7.67, 10.63], "O49": [2.59, 8.67, 7.1], "O50": [7.16, 10.88, 4.87], "O57": [0.85, 0.78, 8.1], "O58": [3.04, -0.66, 8.96], "O60": [3.09, 7.44, 1.41], "O62": [0.75, -0.2, -0.22], "O64": [0.24, 9.54, 7.99], "O65": [1.03, 2.02, 5.72], "O67": [6.41, 6.42, 4.74], "O70": [1.81, 4.42, 9.59], "O71": [7.11, 2.25, 6.85], "O72": [9.97, 0.59, 5.36], "O75": [2.46, 3.23, 3.91], "Ta76": [10.49, 7.55, 1.09], "Ta77": [10.46, 11.29, 0.98], "Ta78": [0.96, 6.13, 9.51], "Ta79": [8.92, 0.16, 3.89], "Ta81": [4.84, 5.53, 5.43], "Ta84": [1.23, 9.55, 6.18], "Ta86": [1.48, 4.86, 4.44], "Ta89": [4.92, -0.74, 9.52], "Ta90": [1.84, 8.19, 2.7], "Ta94": [6.18, 9.78, 3.36], "Ta101": [11.21, 0.7, 6.83], "Ta102": [8.01, 6.61, 3.73], "Ta104": [3.99, 7.93, 8.15], "Si105": [1.77, 0.26, 9.29]}}, {"charge": "−2", "unpaired_electrons": 1, "carriers": "some trapped elsewhere in the film", "formation_energy_in_r2scan_ev": 7.57, "correction_included_in_hse06_ev": 0.56, "bonds_of_the_added_Si": "O at 1.62, O at 1.63, O at 1.65, O at 1.66 Å", "atoms_with_most_spin": [{"atom": "Ta83", "spin": 0.32, "from_the_added_atom_angstrom": 5.7, "bonds": "O at 1.92, O at 1.96, O at 1.99, O at 2.00, O at 2.04, O at 2.10 Å"}, {"atom": "Ta78", "spin": 0.15, "from_the_added_atom_angstrom": 5.0, "bonds": "O at 1.82, O at 1.84, O at 1.87, O at 2.10, O at 2.15 Å"}], "other_minima": [{"uncorrected_energy_over_this_in_hse06_ev": 0.09, "unpaired_electrons": 1}], "unpaired_electrons_tried_in_either_method": [1], "starts": {"HSE06": 3, "r²SCAN": 18}, "largest_force_ev_per_angstrom": 0.025, "relaxed_positions_of_atoms_that_moved_over_0.15_angstrom": {"O8": [9.99, 11.09, 2.82], "O16": [4.54, 6.9, 6.85], "O22": [9.91, 9.31, 0.91], "O28": [4.41, 3.57, 9.17], "O30": [11.22, 1.56, 1.33], "O32": [5.26, 4.28, 6.51], "O37": [1.8, 13.35, -1.11], "O50": [7.14, 10.85, 4.87], "O57": [0.84, 0.75, 8.08], "O58": [2.93, -0.84, 8.98], "O60": [3.11, 7.43, 1.25], "O62": [0.68, -0.23, -0.18], "O65": [1.03, 2.01, 5.66], "O67": [6.44, 6.47, 4.87], "O69": [6.74, -0.72, 10.01], "O72": [10.01, 0.51, 5.34], "Ta77": [10.37, 11.26, 0.96], "Ta79": [8.9, 0.14, 3.9], "Ta89": [4.83, -0.71, 9.47], "Ta101": [11.22, 0.74, 6.84], "Ta104": [3.81, 8.04, 8.09], "Si105": [1.37, -0.44, 9.07]}}, {"charge": "−3", "unpaired_electrons": 0, "carriers": "some trapped elsewhere in the film", "lowest_of_the_charges_tried_at_fermi_levels": "above 4.71 eV", "formation_energy_in_r2scan_ev": 11.48, "correction_included_in_hse06_ev": 0.95, "bonds_of_the_added_Si": "O at 1.60, O at 1.61, O at 1.61, O at 1.65 Å", "trapped_pairs": [{"what": "a pair of electrons", "mainly_on": [{"atom": "Ta98", "share": 0.27, "from_the_added_atom_angstrom": 5.5, "bonds": "O at 1.91, O at 2.00, O at 2.04, O at 2.06, O at 2.07, O at 2.12 Å"}, {"atom": "Ta91", "share": 0.23, "from_the_added_atom_angstrom": 3.5, "bonds": "O at 1.89, O at 1.93, O at 1.97, O at 2.07, O at 2.09, O at 2.19 Å"}]}], "other_minima": [{"uncorrected_energy_over_this_in_hse06_ev": 0.29, "unpaired_electrons": 2}], "unpaired_electrons_tried_in_either_method": [0, 2], "starts": {"HSE06": 3, "r²SCAN": 21}, "largest_force_ev_per_angstrom": 0.043, "relaxed_positions_of_atoms_that_moved_over_0.15_angstrom": {"O1": [2.86, 5.56, 5.32], "O5": [1.9, 8.68, 4.17], "O6": [4.65, 4.75, 3.6], "O7": [8.5, 9.09, 6.25], "O8": [10.03, 11.14, 2.8], "O10": [2.13, 9.92, 1.86], "O16": [4.53, 6.89, 6.78], "O17": [4.33, 8.87, 9.98], "O19": [1.47, 4.02, 1.19], "O20": [4.9, 6.43, 9.5], "O22": [10.0, 9.34, 0.91], "O24": [10.15, 2.16, 7.27], "O28": [4.4, 3.64, 9.14], "O30": [11.21, 1.6, 1.36], "O32": [5.26, 4.24, 6.44], "O37": [1.81, 13.55, -1.08], "O39": [6.66, 8.03, 7.86], "O49": [2.55, 8.67, 6.96], "O50": [7.13, 10.9, 4.85], "O52": [4.66, 3.88, 0.73], "O54": [9.39, 7.26, 7.82], "O55": [-0.2, 10.64, 6.15], "O56": [5.85, 5.98, 11.75], "O57": [0.8, 0.86, 8.18], "O58": [3.01, -0.52, 9.0], "O60": [3.09, 7.4, 1.27], "O62": [0.8, -0.05, -0.13], "O64": [-0.17, 9.38, 8.69], "O65": [1.03, 1.91, 5.68], "O66": [4.76, 9.72, 7.75], "O67": [6.46, 6.42, 4.87], "O69": [6.79, -0.7, 10.06], "O70": [2.05, 4.78, 9.78], "O72": [10.05, 0.38, 5.34], "Ta77": [10.42, 11.29, 0.95], "Ta79": [8.91, 0.15, 3.87], "Ta81": [4.8, 5.59, 5.37], "Ta82": [10.26, 9.14, 7.62], "Ta84": [1.39, 9.43, 5.79], "Ta89": [4.89, -0.7, 9.52], "Ta90": [1.64, 8.16, 2.28], "Ta91": [3.06, 3.32, 10.85], "Ta101": [11.22, 0.66, 6.85], "Ta104": [3.99, 7.97, 8.17], "Si105": [1.8, 0.47, 9.38]}}]}